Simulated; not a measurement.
{"formula": "Cu3TaSe4", "space_group": "P-43m", "property": "Raman spectrum", "method": {"name": "harmonic modes at Γ, from force constants, Born charges and Raman tensors by perturbation theory in r²SCAN, with Placzek's formula for a powder's areas at 532 nm and 300 K, off resonance", "program": "The DFT code, with our own scripts for the modes, their symmetries and their areas", "known_error": "In our tests on 40 insulators, half of 110 measured Raman lines were met within 1.4%, and nine in ten within 7%; the line of largest area was the one that is measured strongest in 8 of 10 crystals (whose spectra we took from memory), and no efficiency was set against a measured one."}, "notes": ["Strongest means of largest area. Widths aren't calculated, and a narrow line may stand taller.", "Only a few kinds of bond are examined in naming a mode's motion, so it may also stretch others.", "Polar modes are given at their transverse frequencies, with only the Raman area that is scattered within about 15 cm⁻¹ of those. Their longitudinal and oblique waves scatter at other frequencies, and are left out of the lines, the total and the shares.", "Copper's filled 3d levels lie too high in r²SCAN, which often makes the gap far too narrow, so the electrons' response may be several times too large.", "Stability away from Γ wasn't calculated.", "The values leave out spin–orbit coupling.", "The remaining notes are on the crystal's structure and ground state.", "r²SCAN puts Cu's and Ag's filled d levels too high, so such a compound's gap is typically 0.6 to 1.1 eV too narrow, and can close."], "caution": "Some of these results are doubtful; see the notes after them.", "values": {"lines_allowed_by_symmetry": 6, "strongest_line_cm-1": 248, "strongest_line_percent_of_area": 54, "strongest_line_efficiency_1e-9_per_cm_per_sr": 2300, "total_efficiency_1e-9_per_cm_per_sr": 4200, "lines": [{"frequency_cm-1": 119, "symmetry": "T2", "area_percent_of_strongest": 32, "kinetic_energy_and_motion": "Ta 39%, Se 30%, Cu 30%"}, {"frequency_cm-1": 139, "symmetry": "T2", "area_percent_of_strongest": "<1", "kinetic_energy_and_motion": "Cu 79%, Se 21%"}, {"frequency_cm-1": 170, "symmetry": "E", "area_percent_of_strongest": 49, "kinetic_energy_and_motion": "Se 100%"}, {"frequency_cm-1": 185, "symmetry": "T2", "area_percent_of_strongest": 3, "kinetic_energy_and_motion": "Cu 56%, Se 44%; stretches Cu–Se"}, {"frequency_cm-1": 248, "symmetry": "A1", "area_percent_of_strongest": 100, "kinetic_energy_and_motion": "Se 100%; stretches Ta–Se"}, {"frequency_cm-1": 280, "symmetry": "T2", "area_percent_of_strongest": "<1", "kinetic_energy_and_motion": "Se 59%, Ta 34%; stretches Ta–Se"}], "optical_modes_by_where_symmetry_allows_them": {"Raman": "A1 + E", "Raman and infrared": "4T2", "neither Raman nor infrared": "2T1"}, "mean_electronic_permittivity": 6.56}, "structure": {"cell": {"a": 5.669}, "sites": [["Cu", "3c", 0, 0.5, 0.5], ["Ta", "1b", 0.5, 0.5, 0.5], ["Se", "4e", 0.2513, 0.2513, 0.2513]], "relaxed_in": "r²SCAN", "starting_structure": "a calculated one from the Materials Project"}, "ground_state": {"method": "r²SCAN", "program": "dft", "energy_above_hull_meV_per_atom": 0, "magnetic_order": "none"}, "notes_on_the_results": {"notes": ["In the vibration at 248 cm⁻¹, with the largest move of an atom taken as 0.1 Å, the first-order changes of length include +0.10 Å for Ta–Se (2.44 Å long) and +0.03 Å for Cu–Se (2.45 Å long).", "With a least direct gap of only 2.24 eV in r²SCAN, the Raman strengths are rough, and in our test a gap of 1.2 eV gave ZnO the wrong strongest line. They grow fast as a gap narrows, so any error in the gap shows in them, and a laser of 2.33 eV that is near the real gap, or above it, gives other strengths, by resonance."]}, "run_times": {"this_property": ["r²SCAN DFPT Γ-point phonons, permittivity and Born charges with their ground state (8 atoms, 5×5×5 k-mesh, further k-points of its own for the field's response): 26 s on 16 vCPUs (AMD EPYC).", "r²SCAN DFPT Raman tensors and χ⁽²⁾ with their ground state (8 atoms, 4×4×4 k-mesh, further k-points of its own for the field's response): 30 s on 16 vCPUs (AMD EPYC).", "Together these used 15 vCPU-minutes."]}}